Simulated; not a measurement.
{"formula": "SrAg2Al2", "space_group": "P4/nmm", "property": "Bader charges", "method": {"name": "r²SCAN, with Bader's analysis of the density", "program": "our DFT code", "known_error": "In our tests on over 100 crystals, our DFT code's and VASP's mean charges of an element differed by 0.01 e in the median, and by about 0.3 e at most, in perchlorates, where our DFT code's match a calculation with all the electrons."}, "notes": ["Sites are numbered by element in the order of the structure's list, and are given only where an element's atoms differ by 0.05 e or more.", "A Bader charge is not an oxidation state: in a salt it's usually smaller, and in an alloy it also counts how the atoms share the space.", "Our own script averages the atoms' charges, and gives any maximum of the density on a bond between two like atoms of a non-metal or metalloid to those atoms.", "Electrons between the atoms, as in an electride, count as an atom's unless the density has a maximum there."], "values": {"mean_charges_e": {"Sr": 1.39, "Ag": -1.55, "Al": 0.85}, "charges_of_unlike_sites_e": {"Ag1": -1.26, "Ag2": -1.84}, "mean_basin_volumes_Å3": {"Sr": 19.5, "Ag": 29.7, "Al": 15.5}}, "structure": {"origin_choice": 2, "cell": {"a": 4.485, "c": 10.929}, "sites": [["Sr", "2c", 0.25, 0.25, 0.2499], ["Ag", "2a", 0.75, 0.25, 0], ["Ag", "2c", 0.25, 0.25, 0.6322], ["Al", "2b", 0.75, 0.25, 0.5], ["Al", "2c", 0.25, 0.25, 0.8753]], "relaxed_in": "r²SCAN", "starting_structure": "a calculated one from the Alexandria database"}, "ground_state": {"method": "r²SCAN", "program": "our DFT code", "energy_above_hull_meV_per_atom": 46, "magnetic_order": "none"}, "run_times": {"this_property": ["Our DFT code, r²SCAN single point with Bader charges (10 atoms, 384 k-points): 25 s on 4 vCPUs (AMD EPYC)."]}}